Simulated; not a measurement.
{"formula": "CaSi2", "space_group": "P-3m1", "property": "plasma frequency and Fermi velocity", "method": {"name": "r²SCAN", "program": "The DFT code and BoltzTraP2 26.3.1", "known_error": "In our tests on 28 metals, its plasma frequencies missed the measured ones by 13% in the median and were mostly too high, most of all in the magnets Fe and FeSn, at 1.7 and 2.6 times the measured."}, "notes": ["BoltzTraP2 interpolated the bands from 394 irreducible k-points. The sums over the Fermi surface are at 300 K, without spin–orbit coupling. The plasma frequency is Drude's, unscreened. All electrons are taken to have one mean free path λ, which isn't calculated. Correlations that make electrons heavier are left out.", "The remaining notes are on the crystal's structure and ground state.", "A real form can lie above another if it is made at high pressure or temperature. DFT can also misrank two forms, as r²SCAN puts rutile above anatase, and hcp Co above bcc."], "values": {"plasma_frequency_eV": 2.98, "rms_fermi_velocity_1e5_m_per_s": 6.78, "resistivity_times_mean_free_path_1e-16_ohm_m2": 38.9, "lowest_plasma_frequency_eV": 2.42, "highest_plasma_frequency_eV": 3.23, "resistivity_times_mean_free_path_along_best_axis_1e-16_ohm_m2": 33.0, "resistivity_times_mean_free_path_along_worst_axis_1e-16_ohm_m2": 60.2}, "structure": {"cell": {"a": 3.882, "c": 4.921}, "sites": [["Ca", "1a", 0, 0, 0], ["Si", "2d", "1/3", "2/3", 0.4149]], "relaxed_in": "r²SCAN", "starting_structure": "a calculated one from the Materials Project"}, "ground_state": {"method": "r²SCAN", "program": "dft", "energy_above_hull_meV_per_atom": 20, "magnetic_order": "none"}, "notes_on_the_results": {"notes": ["The plasma frequency is 3.23 eV in the ab plane and 2.42 along c, with a root mean square of 2.98.", "The resistivity times λ is 33.0 × 10⁻¹⁶ Ω m² in the ab plane and 60.2 along c, with a harmonic mean of 38.9.", "The remaining notes are on the crystal's structure and ground state.", "The crystal lies 20 meV per atom above another structure of this formula, one from the Materials Project in space group R-3m."]}, "run_times": {"this_property": ["r²SCAN single point with band energies, 3 runs (3 atoms, 800 k-points): from 8 s (bands at 131 k-points) to 9 s (bands at 320 k-points) on 4 vCPUs (AMD EPYC), summing to 26 s.", "BoltzTraP2, band interpolation and Boltzmann transport, 2 runs (3 atoms, 2 bands): 5 s (131 irreducible k-points) and 6 s (394 irreducible k-points) on 4 vCPUs (Intel Xeon).", "Together these used 2.5 vCPU-minutes."]}}